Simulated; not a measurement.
{"guest": "Sb", "face": "Pd(111)", "about": "Sb in place of Pd, from the face inwards. That bears on whether it gathers at the face of a growing film of Pd, or is buried in it.", "method": "Plane-wave PAW DFT in VASP 6.6.1, with its usual datasets at 450 eV. rev-vdW-DF2 made the structures, from the proposals of the learned potential PET-MAD. RPBE, BEEF-vdW and r²SCAN+rVV10 are single points on those, with all lengths scaled to each one's own lattice. The face is an ideal one, in a small cell with no other defect, and energies are electronic unless they say otherwise. The slab is Pd54, 11.3 Å thick with its lowest 18 atoms held, in a cell of 0.60 nm² by 24.8 Å. Its k-mesh is 3×3 for structures and 4×4 shifted for energies, which are extrapolated from a Gaussian smearing of 0.2 eV, and have a dipole correction. The slab's runs have no spin, and each state was tested for a magnet from one start in rev-vdW-DF2. Against rev-vdW-DF2's, lengths are +1.8% in RPBE, +1.8% in BEEF-vdW, -0.3% in r²SCAN+rVV10. The guest is counted from SbH3 less 3/2 H2, in the gas, and the atom that it replaces from solid Pd.", "search": "One Pd atom was replaced in each of 3 of its planes. At each site, PET-MAD relaxed 32 starts up to 1.5 Å off the site, and DFT the lowest one or two that stayed within 2.4 Å of it and left the other atoms on theirs. Any structure in which whole planes of the film had slid was set aside, even if lower, since these values are for the unfaulted film. The guest may be lower between the atoms, on top of the face, or where a neighbour has filled the site, none of which is sought here, and nor is any barrier.", "known_errors": ["Our check against measurements, mostly quoted ones, had only lone atoms in pure metals, with no halogen and only two on a lattice site. It added the interstitials' zero-point energies. For the deepest H's energy against the enthalpy of solution in the bulk, in 14 cases (H), rev-vdW-DF2 was off by a mean 0.11 eV (24% of their mean size), and by 21% in the changes between them, which met our mark. The first figure is 42% in RPBE, 52% in BEEF-vdW and 23% in r²SCAN+rVV10. For the face's state against the deepest, beside the enthalpy of segregation, in 15 cases (C, S, Si and H), rev-vdW-DF2 was off by a mean 0.29 eV (23% of their mean size), and by 56% in the changes between them, which missed our mark. The first figure is 25% in RPBE, 25% in BEEF-vdW and 30% in r²SCAN+rVV10. Those on a lattice site were off by 0.70 eV (50%) and 0.75 eV (79%), against measurements that we had marked beforehand as weak.", "In random samples, the differences between a case's states and tops moved by a mean 0.01 eV (1% of their mean size) and at most 0.10 eV, in 174 cases, with two more k-points each way in rev-vdW-DF2. Lone atoms' formation energies then moved by a mean 0.01 eV (1% of their mean size) and at most 0.14 eV, in 171 cases. The Bader charges' grid wasn't tested.", "Our DFT code, a second code with its own datasets, differed on the energies between states and tops by a mean 0.02 eV (1% of their mean size) and at most 0.14 eV, in 122 cases, and in r²SCAN+rVV10 by a mean 0.02 eV (1% of their mean size) and at most 0.15 eV, in 122 cases. It didn't repeat the formation energies.", "On lattice sites, a larger slab moved those differences in rev-vdW-DF2 by a mean 0.11 eV (13% of their mean size) and at most 0.53 eV, in 18 cases, and the formation energies by a mean 0.09 eV (5% of their mean size) and at most 0.59 eV, in 20 cases.", "Between the atoms, a larger slab moved those differences in rev-vdW-DF2 by a mean 0.08 eV (4% of their mean size) and at most 0.37 eV, in 9 cases, and the formation energies by a mean 0.05 eV (4% of their mean size) and at most 0.20 eV, in 9 cases.", "With three times the starts, on the same potential, 1 of 119 states and 1 of 15 tops were new or over 0.05 eV lower."], "sites": [{"site_under_the_outermost_atoms_Å": 0.0, "the_guest_lies": "in the site", "formation_energy_eV": {"rev-vdW-DF2": -4.05, "RPBE": -3.41, "BEEF-vdW": -3.82, "r²SCAN+rVV10": -4.16, "range": "0.75 eV, 19% of their mean size", "signs": "agree"}, "energy_over_that_at_4.5_Å_eV": {"rev-vdW-DF2": -0.63, "RPBE": -0.48, "BEEF-vdW": -0.44, "r²SCAN+rVV10": -0.66, "range": "0.22 eV, 40% of their mean size", "signs": "agree"}, "in_rev-vdW-DF2": {"move_off_the_site_Å": 0.02, "height_over_the_clean_face's_outermost_atoms_Å": 0.02, "nearest_neighbours_Å": {"Pd": [2.77, 2.77, 2.77, 2.77, 2.77, 2.77, 2.77, 2.77, 2.77]}, "bader_charge_e": 0.63, "largest_move_of_a_film_atom_Å": 0.04, "it_and_its_neighbours_Å": "Sb 0.00 0.00 0.02; Pd 1.38 2.40 0.04; Pd 2.77 0.00 0.04; Pd -1.38 2.40 0.04; Pd 1.38 -2.40 0.04; Pd -2.77 0.00 0.04; Pd -1.39 -2.40 0.04; Pd 1.39 0.80 -2.24; Pd -1.39 0.80 -2.24; Pd 0.00 -1.60 -2.24"}}, {"site_under_the_outermost_atoms_Å": 2.3, "the_guest_lies": "in the site", "formation_energy_eV": {"rev-vdW-DF2": -3.53, "RPBE": -3.02, "BEEF-vdW": -3.46, "r²SCAN+rVV10": -3.61, "range": "0.59 eV, 17% of their mean size", "signs": "agree"}, "energy_over_that_at_4.5_Å_eV": {"rev-vdW-DF2": -0.11, "RPBE": -0.1, "BEEF-vdW": -0.08, "r²SCAN+rVV10": -0.12, "range": "0.04 eV, 39% of their mean size", "signs": "agree"}, "in_rev-vdW-DF2": {"move_off_the_site_Å": 0.11, "height_over_the_clean_face's_outermost_atoms_Å": -2.15, "nearest_neighbours_Å": {"Pd": [2.75, 2.75, 2.75, 2.77, 2.77, 2.77, 2.77, 2.77, 2.77, 2.83, 2.84, 2.84]}, "bader_charge_e": 0.84, "largest_move_of_a_film_atom_Å": 0.08, "it_and_its_neighbours_Å": "Sb 0.00 0.00 -2.15; Pd -1.39 -0.80 0.08; Pd 1.39 -0.80 0.08; Pd 0.00 1.60 0.08; Pd 1.38 -2.39 -2.24; Pd 2.77 0.00 -2.24; Pd 1.38 2.40 -2.24; Pd -1.39 -2.39 -2.24; Pd -2.77 0.00 -2.24; Pd -1.38 2.40 -2.24; Pd 0.00 -1.59 -4.50; Pd 1.38 0.80 -4.50; Pd -1.38 0.80 -4.50"}}, {"site_under_the_outermost_atoms_Å": 4.5, "the_guest_lies": "in the site", "formation_energy_eV": {"rev-vdW-DF2": -3.42, "RPBE": -2.93, "BEEF-vdW": -3.37, "r²SCAN+rVV10": -3.5, "range": "0.57 eV, 17% of their mean size", "signs": "agree"}, "in_rev-vdW-DF2": {"move_off_the_site_Å": 0.04, "height_over_the_clean_face's_outermost_atoms_Å": -4.47, "nearest_neighbours_Å": {"Pd": [2.77, 2.77, 2.77, 2.77, 2.77, 2.77, 2.77, 2.77, 2.77, 2.79, 2.79, 2.79]}, "bader_charge_e": 0.8, "largest_move_of_a_film_atom_Å": 0.06, "it_and_its_neighbours_Å": "Sb 0.00 0.00 -4.47; Pd 1.39 -0.80 -2.21; Pd -2.77 0.00 -4.48; Pd -1.39 2.40 -4.48; Pd -1.38 -2.40 -4.48; Pd -1.39 -0.80 -2.21; Pd 1.39 2.40 -4.48; Pd 1.38 -2.40 -4.48; Pd 0.00 1.61 -2.21; Pd 2.77 0.00 -4.48; Pd -1.38 0.80 -6.76; Pd 1.39 0.80 -6.76; Pd 0.00 -1.60 -6.76"}}], "run_times": ["rev-vdW-DF2 single points on a crystal at several volumes in VASP (1 atoms): 374 s on 16 vCPUs (AMD EPYC).", "RPBE single points on a crystal at several volumes in VASP (1 atoms): 25 s on 16 vCPUs (AMD EPYC).", "BEEF-vdW single points on a crystal at several volumes in VASP (1 atoms): 225 s on 16 vCPUs (Intel Xeon).", "r²SCAN+rVV10 single points on a crystal at several volumes in VASP (1 atoms): 84 s on 16 vCPUs (AMD EPYC).", "a search with the learned potential PET-MAD, 4 runs (54 atoms): 36 to 55 s each on 16 vCPUs (AMD EPYC).", "rev-vdW-DF2 relaxation of a slab in VASP, with the learned potential PET-MAD choosing the steps, 5 runs (54 atoms): 638 to 873 s each on 16 vCPUs (AMD EPYC, Intel Xeon).", "rev-vdW-DF2 single point on a slab in VASP, with Bader's charges by critic2, 4 runs (54 atoms): 587 to 958 s each on 16 vCPUs (AMD EPYC).", "RPBE, BEEF-vdW and r²SCAN+rVV10 single points on a slab in VASP, 4 runs (54 atoms): 1,892 to 5,436 s each on 16 vCPUs (AMD EPYC).", "rev-vdW-DF2 test for spin in VASP, 4 runs (54 atoms): 1,573 to 2,248 s each on 16 vCPUs (AMD EPYC, Intel Xeon).", "rev-vdW-DF2 relaxation of a molecule, and its single points in four functionals, in VASP, 2 runs (2 to 4 atoms): 132 to 213 s each on 16 vCPUs (AMD EPYC)."]}